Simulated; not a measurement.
{"material": "amorphous Sb₃₁Ge₇S₅₀Se₁₂", "nominal_atomic_percent": {"Ge": 7.0, "S": 50.0, "Sb": 31.0, "Se": 12.0}, "how_its_cells_were_made": "A learned potential (a NEP) cooled 6 melts of about 100 atoms (starting temperature 1200 K) at 0.7 K/ps, under 0.3 GPa, and another, PET-MAD, annealed them. VASP, in r²SCAN+rVV10 without spin, then relaxed each glass's atoms and volume at 0 K. The melts were cooled under a load, which was chosen to bring six trial glasses near their measured densities. So fast a quench leaves more disorder than a real glass has, and the composition may really crystallise or unmix.", "cell": "Number 3 of 6. One cell's values scatter about the glass's.", "atoms_in_the_cell": {"Ge": 7, "S": 49, "Sb": 30, "Se": 12}, "structure": {"method": "A learned potential's quench, last relaxed in r²SCAN+rVV10 by our DFT code.", "cubic_cell_side_angstrom": 14.032, "positions_angstrom": {"Ge": [[10.17, 13.79, 4.27], [8.45, 10.18, 10.14], [9.05, 3.38, 8.88], [3.12, 3.6, 0.32], [0.78, 5.1, 13.28], [0.36, 12.86, 8.84], [7.07, 12.89, 12.74]], "S": [[3.69, 4.47, 8.73], [9.19, 13.37, 12.7], [4.6, 11.22, 5.42], [5.33, 4.53, 5.32], [8.0, 5.0, 2.72], [3.58, 10.78, 12.69], [13.29, 5.29, 11.7], [0.86, 13.61, 1.62], [10.5, 3.09, 7.22], [7.9, 10.31, 6.15], [8.51, 2.91, 13.81], [4.6, 1.99, 0.48], [7.11, 4.27, 8.17], [9.67, 11.74, 9.14], [3.56, 9.91, 9.02], [6.22, 4.57, 11.51], [13.03, 9.15, 12.84], [9.94, 4.74, 10.36], [9.8, 10.03, 0.42], [12.67, 6.68, 5.26], [8.76, 1.27, 9.54], [9.97, 8.84, 11.09], [13.07, 11.76, 7.43], [13.34, 0.65, 9.69], [11.63, 1.9, 13.22], [1.39, 12.71, 4.84], [5.98, 12.39, 8.35], [2.46, 1.15, 11.39], [7.17, 8.76, 8.99], [5.04, 7.82, 6.54], [4.17, 7.85, 0.5], [13.7, 7.77, 8.84], [8.73, 0.11, 5.98], [0.62, 6.69, 0.82], [13.37, 9.12, 2.43], [11.88, 12.96, 0.89], [10.71, 8.89, 7.43], [6.83, 9.56, 2.9], [6.17, 12.9, 0.73], [3.38, 10.85, 2.21], [10.11, 7.74, 3.05], [0.77, 11.8, 10.77], [12.31, 0.17, 4.7], [3.89, 4.94, 2.01], [6.23, 1.74, 3.35], [5.77, 0.29, 11.61], [9.87, 11.63, 3.82], [2.29, 2.09, 3.94], [1.84, 8.18, 11.62]], "Sb": [[7.18, 2.73, 5.53], [9.46, 12.45, 1.09], [11.12, 10.63, 12.52], [10.59, 4.15, 13.45], [2.05, 9.01, 13.99], [2.81, 13.63, 3.14], [11.85, 8.87, 4.38], [6.88, 4.7, 13.98], [5.39, 2.68, 9.06], [11.8, 10.33, 9.08], [3.85, 0.01, 13.15], [2.59, 7.45, 7.05], [10.12, 5.47, 4.03], [2.14, 3.49, 7.08], [7.91, 6.21, 10.89], [0.31, 0.01, 11.85], [3.91, 12.34, 9.72], [4.34, 3.17, 3.55], [3.91, 9.22, 4.1], [4.19, 8.83, 11.28], [0.87, 5.84, 9.86], [6.67, 6.52, 4.12], [13.45, 12.4, 3.28], [12.32, 7.72, 0.71], [7.14, 11.59, 4.24], [11.95, 1.54, 1.59], [5.4, 10.17, 0.79], [11.86, 6.7, 7.62], [5.8, 10.13, 7.39], [10.39, 0.65, 7.78]], "Se": [[11.65, 4.4, 1.79], [5.31, 1.41, 6.77], [2.44, 13.39, 7.83], [3.03, 5.05, 12.5], [0.84, 3.05, 0.49], [2.11, 5.5, 5.41], [8.38, 6.45, 5.99], [1.65, 9.24, 5.47], [6.75, 10.74, 11.7], [13.9, 4.08, 8.26], [8.4, 6.74, 13.4], [9.46, 1.27, 2.57]]}}, "density": {"method": "The volume that VASP's r²SCAN+rVV10 gave after the learned potential's quench.", "known_error": "It was about 4% under the measured density in 32 chalcogenide glasses and films.", "g_per_cm3": 4.01}, "thermal_conductivity": {"method": "Calculated by the harmonic theory of Allen and Feldman, in r²SCAN+rVV10 without spin, by our plane-wave PAW DFT code. That relaxed the cell's atoms again at its volume, to 0.003 eV/Å, and found its force constants by perturbation theory, at 300 eV and Γ. They were interpolated to 4×4×4 wavevectors, with the long-ranged forces of the Born charges. A mode's diffusivity sums its couplings to the others by the heat flux, and we gave that sum's delta function a Gaussian's standard deviation of 0.49 meV, which is four spacings of the lower half of the modes. The modes have Bose–Einstein statistics, and the structure is frozen at every temperature. Anharmonicity, the long free paths of sound waves, any electrons' heat and a film's interfaces are left out.", "known_error": "It usually reads low, and it failed its check on changes. For about 35 chalcogenide glasses and films at room temperature, it gave a median of about 0.75 of the measured value, and 0.6 to 1.15 for eight in ten. Most bulk selenides read about 0.7, as did Ge₂Sb₂Te₅, the best-measured film, while one laboratory's films and two Te-rich glasses mostly read high. It followed the changes among bulk Ge–Ga–Se glasses, but among like tellurides it did worse than assuming none. Other temperatures are unchecked, and many such glasses soften or crystallise below 600 K.", "at_300_k_w_per_m_k": 0.183, "along_x_y_and_z_at_300_k_w_per_m_k": [0.185, 0.147, 0.216], "by_temperature_w_per_m_k": {"100 K": 0.15, "150 K": 0.167, "200 K": 0.176, "250 K": 0.18, "300 K": 0.183, "400 K": 0.186, "500 K": 0.187, "600 K": 0.188}}, "dielectric_response": {"method": "Perturbation theory in r²SCAN+rVV10 by our DFT code, on one shifted k-point, with the ions' part from the harmonic modes at Γ. One soft mode can dominate that part in a cell.", "known_error": "These weren't checked against measurements, and defect levels in a quenched cell's gap can inflate them. In 99 chalcogenide cells the electronic constant was a median 6% above that of a method in VASP, and the static one 9%.", "electronic_dielectric_constant": 7.47, "static_dielectric_constant": 17.1, "mean_born_charges_e": {"Ge": 2.72, "S": -1.94, "Sb": 3.15, "Se": -1.55}}, "run_times": ["r²SCAN+rVV10 relaxation, perturbation theory with a field and Allen–Feldman sums in our DFT code (98 atoms): 625 s on 16 vCPUs (AMD EPYC)."]}